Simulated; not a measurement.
{"formula": "Sc8As3NS3", "space_group": "R-3m", "property": "electric field gradients and quadrupole couplings", "method": {"name": "r²SCAN", "program": "dft", "known_error": "In our tests on 74 crystals, 83 quadrupole couplings of various elements lay typically 10% from the measured ones, and within 25% four times in five, though small ones can be far off."}, "notes": ["The gradients are for atoms at rest. Vzz is the tensor's principal value of largest size. A coupling is the size of eQVzz/h, for the isotope's tabulated quadrupole moment Q (Stone, IAEA, INDC(NDS)-0833, 2021). A site's number counts its element's sites in the structure's order."], "caution": "Some of these results are doubtful; see the notes after them.", "structure": {"cell": {"a": 7.394, "c": 18.301}, "sites": [["Sc", "6c", 0, 0, 0.2507], ["Sc", "18h", 0.1477, 0.8523, 0.0721], ["As", "9d", 0.5, 0, 0.5], ["N", "3a", 0, 0, 0], ["S", "9e", 0.5, 0, 0]], "relaxed_in": "r²SCAN", "starting_structure": "a calculated one from the Alexandria database"}, "values": {"sites": {"Sc1": {"Vzz_1e21_V_per_m2": 0.16, "asymmetry": 0.0, "isotope": "45Sc", "quadrupole_coupling_size_MHz": 0.827, "highest_NQR_line_MHz": 0.177}, "Sc2": {"Vzz_1e21_V_per_m2": 0.74, "asymmetry": 0.17, "isotope": "45Sc", "quadrupole_coupling_size_MHz": 3.94, "highest_NQR_line_MHz": 0.841}, "As": {"Vzz_1e21_V_per_m2": -1.71, "asymmetry": 0.77, "Vzz_axis": "at 26° to its shortest bond (to Sc)", "isotope": "75As", "quadrupole_coupling_size_MHz": 12.8, "highest_NQR_line_MHz": 7.03}, "N": {"Vzz_1e21_V_per_m2": -0.29, "asymmetry": 0.0, "isotope": "14N", "quadrupole_coupling_size_MHz": 0.142, "highest_NQR_line_MHz": 0.106}, "S": {"Vzz_1e21_V_per_m2": -1.38, "asymmetry": 0.72, "isotope": "33S", "quadrupole_coupling_size_MHz": 2.32, "highest_NQR_line_MHz": 1.26}}}, "ground_state": {"method": "r²SCAN", "program": "dft", "energy_above_hull_meV_per_atom": 104, "magnetic_order": "none"}, "notes_on_the_results": {"notes": ["By Löwdin's projections, As's p orbital along the axis of Vzz holds 1.37 electrons, and the two across it 1.39 each on average. These counts move charge from anions to cations, so they compare only between sites with like neighbours, and to about 0.03 electron. In our tests an imbalance of under 0.2 electron followed the gradient poorly.", "At Sc1, Sc2, N and S, a coarser mesh of k-points may change the gradient by up to a quarter, or by 0.04 × 10²¹ V/m² where it is small."]}, "run_times": {"this_property": ["r²SCAN single point with electric field gradients, 2 runs (15 atoms): 10 s (7×7×7 k-mesh) and 19 s (9×9×9 k-mesh) on 16 vCPUs (Intel Xeon).", "r²SCAN single point (15 atoms, 7×7×7 k-mesh): 24 s on 16 vCPUs (Intel Xeon).", "Together these used 14 vCPU-minutes."]}}